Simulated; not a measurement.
{"property": "binding of a point defect to a dislocation", "host": "AlN", "host_structure": "wurtzite", "dislocation": "perfect basal screw dislocation", "burgers_vector": "1/3⟨11-20⟩, 3.11 Å long", "line": "⟨11-20⟩", "form": "shuffle set, in the middle of a six-membered ring (rings as seen along the line)", "defect": "C in place of N", "series": ["Substitutes for N, and its vacancy, at the perfect basal screw dislocation (shuffle set) in AlN, by defect", "C in place of N at the dislocations of AlN, by dislocation"], "definition": "The defect's energy in the perfect crystal less that at its best place found at the core, each over the same cell without it, so that a positive value means attraction. The defect is defined by the atoms added and removed, and may take any shape. The main value has the Fermi level at the middle of each method's own gap, and on each side the charge that HSE06 makes stable there, among those found. The cores' own bands keep their filling.", "cell": "A periodic cell of 576 atoms, 12.4 Å long along the line, has two straight dislocations of opposite sign. Each lies 15 Å from the nearest other, and the cell was strained to cancel its mean stress, except along the line. They were begun undissociated, and the cell is too small for widely split partials. One dislocation takes the defect.", "method": "Plane-wave PAW DFT in our DFT code, at 0 K, with no vibrations or spin–orbit coupling. Every run has a cutoff of 330 eV (the middle of its fade, and below the program's default for many elements) and Gaussian smearing of 0.01 eV. r²SCAN relaxed the structures, at its own lattice. The values in HSE06 and a dielectric-dependent r²SCAN hybrid (23.6% exact exchange, which is 1/ε∞ in r²SCAN) are single points on those. Each supercell's energy follows our DFT code's search for lower electronic states, magnetic ones included. The reference is a perfect supercell of 576 atoms with the same length along the line. Forces are under 0.02 eV/Å, at the k-point (¼, ¼, ¼). Charged cells have Kumagai and Oba's correction, with r²SCAN's static permittivity (a mean of 8.2), and the two cells are aligned by the potential at the atoms farthest from the cores. A charge counts only where our own test finds its carriers bound to the defect, and not spread through the cell or along a core. A carrier that only a hybrid's own relaxation would trap is missed.", "search": "At the core the learned potential PET-MAD made 58 relaxations, from unlike sites and from random leaps. At each charge of the main search another learned potential relaxed 36 starts. DFT relaxed 20 structures: the lowest of those and some sites picked for their strain or bonding, and at other charges its own lowest and some with a bond opened. The perfect crystal was searched likewise, with 6 in DFT.", "known_errors": "This kind of calculation missed its small check against measurements. In Si, r²SCAN binds neutral O 44% and neutral B 90% more strongly than measured, and neutral Au 53% more weakly, though measurements average over sites. A weaker check of sites, mostly against images of nitride alloys, passed with 9 of 10: in eight cases in GaN, AlN and diamond (four from one experiment) r²SCAN puts the solute on the observed side of the core, as its size alone would, and in GaN it picks the dislocation that gathers more Al, but not the one that gathers more Mg. Binding energies in other hosts, and the charge levels, are unchecked. In 15 repeats, a cell with 1.8 times the atoms changed r²SCAN's binding by 0.025 eV (3%) on average, and by up to 0.08 eV (20%) for a charged dopant in GaAs. In 5, a longer line changed it by 0.016 eV (1%) on average. In 29 random cases, two searches from different seeds, one twice as wide and neither with exchanges of atoms, gave main values within 0.05 eV in 25. For a vacancy and an interstitial in SiC they differed by 0.6 and 0.7 eV (19 and 66%). In 6 cases the energy at some charge differed by over 0.1 eV, so the other charges and the levels are less sure. On 67 bindings in 14 semiconductors, r²SCAN in VASP differed by 0.024 eV (2%) on average, and at most by 0.18 eV (43%), for Cu in InP. That leaves out five in which VASP ended in another spin state, and those in which it gave no value. In 58 tests of r²SCAN, PBEsol and RPBE on small cells, these settings gave forces within 0.5% of those at 600 eV with the default cores.", "charge": {"at_the_core": -1, "in_the_perfect_crystal": -1}, "binding_energy_eV": {"r²SCAN": 0.75, "HSE06": 0.76, "dielectric-dependent r²SCAN hybrid": 0.76}, "agreement": "All find attraction. They span 0.01 eV, or 1% of their mean size.", "by_charge": {"+3": {"r²SCAN at the core": "1 N at 1.35 Å, 0.0 μB", "r²SCAN in the perfect crystal": "leaves holes in a band"}, "+2": {"r²SCAN at the core": "1 N at 1.49 Å, 1.0 μB", "r²SCAN in the perfect crystal": "not calculated"}, "+1": {"r²SCAN at the core": "1 N + 4 Al at 1.75–2.18 Å, 0.0 μB", "r²SCAN in the perfect crystal": "4 Al at 1.97–2.12 Å, 2.0 μB", "binding_eV": {"r²SCAN": 1.97}}, "0": {"r²SCAN at the core": "4 Al at 2.01–2.06 Å, 1.0 μB", "r²SCAN in the perfect crystal": "4 Al at 1.93–2.04 Å, 1.0 μB", "binding_eV": {"r²SCAN": 1.4, "HSE06": 1.42}}, "−1": {"r²SCAN at the core": "4 Al at 1.94–2.01 Å, 0.0 μB", "r²SCAN in the perfect crystal": "4 Al at 1.89–1.91 Å, 0.0 μB", "binding_eV": {"r²SCAN": 0.75, "HSE06": 0.76}}}, "charge_levels": {"about": "Transitions between the charges that count, in eV above the perfect crystal's valence edge, so with no shallow, hydrogen-like ones. HSE06 has only the charges that r²SCAN makes stable in or near its gap, at the core or in the crystal. The core's are given only within the window in which the clean core stays neutral, as judged by the clean array's bands and by opening a bond to trap two carriers, with like trials of one. Here it's narrowed by a deeper trap, which separate runs found by relaxing a guest's charged form without the guest.", "r²SCAN": {"crystal's_gap": 4.91, "in_the_perfect_crystal": {"+1/0": 0.25, "0/−1": 1.21}, "window": [0.28, 4.6], "at_the_core": {"+3/+2": 0.57, "+2/0": 0.95, "0/−1": 1.86}, "binding_eV_with_the_Fermi_level_at_the_window's_ends": [3.04, 0.75]}, "HSE06": {"crystal's_gap": 5.59, "in_the_perfect_crystal": {"+1/0": 0.7, "0/−1": 1.66}, "window": [0.27, 5.17], "at_the_core": {"+3/+2": 1.17, "+2/0": 1.6, "0/−1": 2.33}, "binding_eV_with_the_Fermi_level_at_the_window's_ends": [4.56, 0.76]}}, "by_place": {"about": "r²SCAN's binding at each unlike place that it relaxed, with the charge −1 there and in the perfect crystal.", "columns": ["x from the core's middle (Å)", "y", "the clean site's volume (% over the crystal's)", "nearest atoms", "binding (eV)"], "rows": [[0.9, 1.1, 4.6, "4 Al at 1.94–2.01 Å", 0.75], [-0.6, -1.4, 3.4, "4 Al at 1.92–2.04 Å", 0.59], [-8.9, -6.4, -0.1, "4 Al at 1.89–1.90 Å", -0.03, "between the dislocations"], [2.0, -1.4, -1.5, "4 Al at 1.88–1.93 Å", -0.09]]}, "structures_in_r²SCAN": {"about": "Of the main states. Atoms are given in Å from the guest, with z along the line, and at the core y normal to (0001). The crystal's nearest neighbours are 1.89 Å apart. A Löwdin charge depends on its basis, and suits only a comparison of the two places.", "clean_core": {"period_ang": 3.11, "in_6.21_ang_of_line": {"rings_of_3_4_5_or_7_atoms": {}, "atoms_without_their_four_usual_neighbours": {}}, "shortest_and_longest_bonds_ang": {"Al–N": [1.84, 2.08]}, "least_and_greatest_bond_angle_deg": [91, 133]}, "at_the_core": {"ang_from_the_core's_middle": 1.4, "clean_site's_Voronoi_volume_percent_over_the_crystal's": 4.6, "clean_site's_neighbours": {"Al": 4}, "electron's_potential_energy_at_the_clean_site_over_the_far_atoms'_eV": -0.2, "nearest_atoms": "4 Al at 1.94–2.01 Å", "ang_off_its_site": 0.1, "host_atoms_that_moved_over_0.3_bonds": 0, "Lowdin_charge_e": -1.12, "moment_added_to_the_cell_muB": 0.0, "charge_correction_eV": 0.12, "atoms": ["C 0.00 0.00 0.00", "Al 1.06 0.59 -1.51", "Al -1.70 0.60 0.79", "Al 1.02 0.60 1.60", "Al 0.11 -1.91 -0.62", "Al -1.61 0.56 -2.20", "N -2.76 -0.04 -0.60", "N 1.09 -2.54 0.94", "N 1.08 2.51 -1.29", "Al 0.10 3.02 0.33", "Al 0.11 -1.90 2.46", "N 0.09 -0.02 -3.12", "N -1.71 2.51 0.74", "N 2.82 -0.01 1.46", "N 0.07 -0.01 3.19", "Al -2.62 -1.86 0.01", "N 1.05 2.50 1.86", "N 2.85 -0.01 -1.67", "N -1.63 -2.51 -1.42"]}, "in_the_perfect_crystal": {"nearest_atoms": "4 Al at 1.89–1.91 Å", "ang_off_its_site": 0.04, "host_atoms_that_moved_over_0.3_bonds": 0, "Lowdin_charge_e": -1.24, "moment_added_to_the_cell_muB": 0.0, "charge_correction_eV": 0.12, "atoms": ["C 0.00 0.00 0.00", "Al 0.90 0.57 -1.56", "Al 0.90 0.57 1.56", "Al -1.80 0.57 0.00", "Al 0.00 -1.91 0.00", "Al 0.00 2.98 0.00", "N 0.92 2.49 1.58", "N 0.92 2.49 -1.58", "N -1.83 2.49 0.00", "N -1.81 -2.55 0.00", "N 0.91 -2.55 -1.57", "N 0.90 -2.55 1.57", "N 0.01 -0.03 -3.14", "N 0.01 -0.03 3.14", "N -2.73 -0.03 -1.56", "N -2.73 -0.03 1.57", "N 2.72 -0.03 1.58", "N 2.72 -0.03 -1.58"]}}, "run_times": ["r²SCAN relaxation of the host alone in the dipole's cell, with a search for lower electronic states, in our DFT code (576 atoms): 324 s on 16 vCPUs (AMD EPYC).", "a search of a defect's sites and shapes, with the learned potential PET-MAD, 2 runs (576 atoms): 309 to 350 s each on 16 vCPUs (Intel Xeon).", "r²SCAN relaxation of the defect in the dipole's cell, with a search for lower electronic states, in our DFT code, 20 runs (576 atoms): 18 to 38 s each on one H100.", "relaxations with a learned potential, and not DFT, 9 runs (576 atoms): 5 to 19 s each on one shared H100.", "r²SCAN relaxation of the host after the guest has left, in the dipole's cell, with a search for lower electronic states, in our DFT code, 5 runs (576 atoms): 20 to 24 s each on one H100.", "HSE06 single point of the defect in the dipole's cell, with a search for lower electronic states, in our DFT code, 4 runs (576 atoms): 31 to 36 s each on one H100.", "HSE06 single point of the host alone in the dipole's cell, with a search for lower electronic states, in our DFT code (576 atoms): 27 s on one H200.", "r²SCAN relaxation of carriers that the clean core traps, in the dipole's cell, with a search for lower electronic states, in our DFT code, 4 runs (576 atoms): 396 to 1,771 s each on 16 vCPUs (AMD EPYC, Intel Xeon).", "HSE06 single point of carriers that the clean core traps, in the dipole's cell, with a search for lower electronic states, in our DFT code (576 atoms): 1,418 s on 32 vCPUs (AMD EPYC).", "dielectric-dependent r²SCAN hybrid single point of the defect in the dipole's cell, with a search for lower electronic states, in our DFT code (576 atoms): 41 s on one H100.", "dielectric-dependent r²SCAN hybrid single point of the host alone in the dipole's cell, with a search for lower electronic states, in our DFT code (576 atoms): 50 s on one H200.", "r²SCAN relaxation of the host alone in the perfect supercell, with a search for lower electronic states, in our DFT code (576 atoms): 280 s on 16 vCPUs (AMD EPYC).", "r²SCAN relaxation of the defect in the perfect supercell, with a search for lower electronic states, in our DFT code, 6 runs (576 atoms): 18 to 350 s each on one H100.", "HSE06 single point of the defect in the perfect supercell, with a search for lower electronic states, in our DFT code, 3 runs (576 atoms): 31 to 95 s each on one H100.", "HSE06 single point of the host alone in the perfect supercell, with a search for lower electronic states, in our DFT code (576 atoms): 33 s on one H100.", "dielectric-dependent r²SCAN hybrid single point of the defect in the perfect supercell, with a search for lower electronic states, in our DFT code (576 atoms): 40 s on one H100.", "dielectric-dependent r²SCAN hybrid single point of the host alone in the perfect supercell, with a search for lower electronic states, in our DFT code (576 atoms): 37 s on one H200."]}